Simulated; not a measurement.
{"formula": "ZrZnIn", "space_group": "Amm2", "property": "optical response and colour of a metal", "method": {"name": "r²SCAN", "program": "dft", "known_error": "In our tests on 21 metals, its reflectance near 633 nm missed the measured one by 4 percentage points in the median, but by 19 to 28 in copper, TiN and AuAl₂, and in an earlier test by 38 in VN."}, "notes": ["The spectrum is that of independent particles, without local fields or spin–orbit coupling. The free electrons' damping isn't calculated, but taken as 0.1 eV. The transitions between bands are smeared by 0.1 eV, and their lifetimes, which would smooth peaks and dips, are left out.", "A reflectance is a flat surface's at normal incidence, and the colour is that of its mirror reflection in daylight. They and ε are means over polarisations. The film is free-standing and has that mean ε, and the sunlight is AM1.5G. The sphere is far smaller than the wavelength, and a value for a range is a mean over photon energy.", "The lowest plasmon is taken as the first energy at which ε₁ rises through zero with an ε₂ under 2, or under 5 if that zero is sharp. The strongest peak of energy loss can lie far higher. Over 8 eV ε₁ often grazes zero, so the plasmon can be many eV wide, and another zero could have counted. Its energy hasn't been tested against measurement."], "structure": {"cell": {"a": 4.356, "b": 4.11, "c": 13.188}, "sites": [["Zr", "2a", 0, 0, 0], ["Zr", "2a", 0, 0, 0.3151], ["Zn", "2a", 0, 0, 0.6523], ["Zn", "2b", 0.5, 0, 0.4861], ["In", "2b", 0.5, 0, 0.1541], ["In", "2b", 0.5, 0, 0.8361]], "relaxed_in": "r²SCAN", "starting_structure": "a calculated one from the Alexandria database"}, "values": {"unscreened_plasma_energy_of_free_electrons_eV": 3.9, "least_unscreened_plasma_energy_over_polarisations_eV": 3.11, "polarisation_of_plasmon_and_onset": "along b", "lowest_plasmon_eV": 13.88, "interband_onset_eV": null, "reflectance_percent": {"450 nm": 47, "550 nm": 47, "633 nm": 46, "650 nm": 47}, "permittivity_at_633_nm": {"ε1": 4.1, "ε2": 16}, "interband_ε2": {"0.5 eV": 46, "0.75 eV": 43, "1 eV": 32, "1.25 eV": 24, "1.5 eV": 20, "2 eV": 16, "3 eV": 15, "5 eV": 11}, "colour_CIELAB": {"L*": 74, "a*": 0, "b*": -1, "C*": 1}, "sunlight_absorbed_by_an_opaque_piece_percent": 46, "daylight_through_a_10_nm_film_percent": 27, "width_of_hyperbolic_range_eV": 0.0, "absorption_of_a_small_sphere_in_water_um2_per_um3": {"400 to 700 nm": 14, "700 to 1350 nm": 6.4}, "mean_interband_ε2_from_800_to_2500_nm": 33}, "ground_state": {"method": "r²SCAN", "program": "dft", "energy_above_hull_meV_per_atom": 43, "magnetic_order": "none"}, "notes_on_the_results": {"notes": ["The free electrons' plasma energy is 3.90 eV (3.1 along a, 4.8 along b and 3.6 along c). The plasmon is given for light polarised along b, where the crystal conducts best. That polarisation's ε₁ first rises through zero at 1.82 eV, but with an ε₂ of 14 that is too damped to count as a plasmon. The lowest zero that is sharp, or has little loss, is the plasmon at 13.88 eV.", "For light polarised along b, the ε₂ of the transitions between bands is already over 1 at 0.3 eV, the lowest energy that is looked at, so no onset is given. A clear window, in which it stays under 1 just above the plasmon, is looked for only where the plasmon lies under 5 eV.", "At 633 nm, depending on the polarisation, it reflects 44% along a, 45% along b and 50% along c, a contrast of 5 points by the unrounded values.", "The absorption of a small sphere of it in water has no strong, clear peak between 0.5 and 5 eV, but rises to 47 μm² per μm³ by 5 eV. The sphere's plasmon needs ε₁ near −3.5 and a small ε₂.", "From 3.50 eV to 4.07 eV, ε₁ is negative for one polarisation and positive for another, and that is the widest of several such stretches. But to count as hyperbolic it has to be larger in size than ε₂ in both, and no such range is 0.05 eV wide. Within that stretch it comes nearest at 3.68 eV, where ε is −1.5 + 14i along a, 1.6 + 15i along b and −0.51 + 14i along c.", "The remaining notes are on the crystal's structure and ground state.", "Another structure of this formula, one from OQMD in space group Cmmm, lies 15 meV per atom below the crystal."]}, "run_times": {"this_property": ["r²SCAN single point with independent-particle optics (6 atoms, 480 k-points, 240-point k-mesh for the optics, 83 bands, k·p interpolation between the k-points): 65 s on 4 vCPUs (Intel Xeon)."]}}